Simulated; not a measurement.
{"material": "Zr on BP(001)", "family": "semiconductors under one contact", "design": {"semiconductor": "BP", "face": "(001)", "contact": "Zr"}, "name": "Zr on BP(001)", "semiconductor": "BP", "semiconductor_face": "(001)", "contact": "Zr", "contact_structure": "hcp", "contact_space_group": "P6_3/mmc", "spin": "none, so any magnetic order is left out", "terminating_element": null, "segregated_element": null, "method": "Periodic cells of alternating semiconductor and contact, each with two interfaces and its own orientation of the contact, which takes the strain. The learned potential PET-MAD chose each cell's endings and arrangement. Our DFT code then relaxed all but the semiconductor's middle in r²SCAN (PAW, 480 eV). A barrier joins r²SCAN's Fermi level to the bulk's HSE06 band edges through the electrostatic potential in that middle, with spin–orbit coupling in the valence edge. It and the interface energy are means of the cell's two interfaces. The interface energy is against the bulk semiconductor and the strained contact, whose strain energy is the learned potential's, at the chemical potentials given, which are in the middle of any range that is left free, and against the pure element for any added atoms. That with no reservoir has each cell at the potentials that favour it least, of those that the two crystals allow. A relaxation has settled once its forces are under 0.12 eV/Å and the next step promises under 0.03 eV, or once they are under 0.35 eV/Å and two steps have gained under 0.03 eV.", "check_against_measurements": {"summary": "The calculated electron barriers were compared with 84 published values, for cleanly laid metals and a few silicides on 16 semiconductors, and their difference between two semiconductors under one contact was 0.42 eV off (root mean square), or 0.38 eV without two partly finished cases. Diamond, SiC, GaN and ZnO were then set aside, as their barriers had been 0.6 to 1.2 eV off in separate checks of changing the contact, and on the other eleven it was 0.30 eV off, against 0.58 eV for predicting none, with barriers that were 0.16 eV too low on average, and nearly 0.4 eV on ZnS, ZnTe and CdTe. The difference between two contacts on one III–V crystal was worse than predicting none, and so was that between two nitrides or other such compounds on Si or Ge. On Ge, counting a later comparison, six of the seven contacts that were calculated under 0.35 eV measure 0.49 to 0.60. The ordered alloys, InAs, GaSb, AlSb, AlP, BP, BAs, BeTe, CdSe, the polar faces of CdS, compound contacts on any of these but Si and Ge, hole barriers, interface energies and the effect of changing the face are unchecked.", "properties": {"electron barrier": {"bar": "missed, with an error in a change of 0.42 eV, against a bar of 0.40 and 1.50 for predicting no change, once two partly finished cases are counted", "least_change_taken_as_resolved": "0.45 eV"}}, "failed": {"a barrier's change between two contacts on one III–V crystal": "an error in a change of 0.22 eV, against a bar of 0.40 and 0.17 for predicting no change", "a barrier's change between two nitrides or other such compounds on Si or Ge": "an error in a change of 0.36 eV, against a bar of 0.40 and 0.26 for predicting no change"}}, "notes": ["every interface is clean and at 0 K; the search lets the outer 3 to 4 Å of each crystal mix, which for a reactive metal can take up most or all of the contact, as that may be only 11 Å thick", "the search is short and can miss the lowest arrangement, and the barriers have no image lowering or band bending", "the k-mesh is shifted to leave out the zone's centre, so states at a band's very edge aren't sampled; a negative barrier means that the Fermi level lies in the band, and its size is rough", "VASP supplied the band edges' small steps from the k-mesh to the true extrema, and the spin–orbit shift"], "caution": "Some of these results are doubtful; see the notes after them.", "electron_barrier_eV": 0.84, "hole_barrier_eV": 1.1, "hse06_band_gap_eV": 1.95, "interface_energy_J_per_m2": -0.71, "interface_energy_with_no_reservoir_J_per_m2": -0.31, "values_are": "means over the cells", "cells_without_a_result": 0, "barrier_standard_error_eV": 0.21, "barrier_standard_error_is": "from the difference between a cell's two interfaces", "chemical_potentials_against_the_elements_eV": {"B": -0.48, "P": -0.48, "Zr": 0.0}, "cells": [{"contact_face": "(10-11)", "contact_strains_percent": [6.8, 1.0], "area_angstrom2": 61.6, "formula": "B54P61Zr37", "electron_barrier_eV": 0.83, "hole_barrier_eV": 1.12, "interface_energy_J_per_m2": -0.7, "k_mesh": [4, 4, 1], "largest_force_eV_per_angstrom": 0.055, "relaxation_settled": true, "thickest_mixed_layer_angstrom": 2.4, "contact_atoms": 37, "contact_atoms_over_3.6_angstrom_from_the_semiconductors": 17, "structure_from_the_learned_potential": {"lattice_angstrom": [[-6.409, 0.0, 0.0], [-3.205, -9.614, 0.0], [-1.06, 0.385, 36.142]], "species": ["Zr", "Zr", "Zr", "Zr", "Zr", "Zr", "P", "Zr", "Zr", "Zr", "Zr", "Zr", "Zr", "P", "P", "P", "P", "P", "P", "B", "B", "B", "B", "B", "B", "P", "P", "P", "P", "P", "P", "B", "B", "B", "B", "B", "B", "P", "P", "P", "P", "P", "P", "B", "B", "B", "B", "B", "B", "P", "P", "P", "P", "P", "P", "B", "B", "B", "B", "B", "B", "P", "P", "P", "P", "P", "P", "B", "B", "B", "B", "B", "B", "P", "P", "P", "P", "P", "P", "B", "B", "B", "B", "B", "B", "P", "P", "P", "P", "P", "P", "B", "B", "B", "B", "B", "B", "P", "P", "P", "P", "P", "P", "B", "B", "B", "B", "B", "B", "P", "P", "P", "P", "P", "P", "B", "B", "B", "B", "B", "B", "P", "Zr", "P", "P", "P", "Zr", "Zr", "Zr", "Zr", "Zr", "Zr", "P", "P", "Zr", "Zr", "Zr", "Zr", "Zr", "Zr", "Zr", "Zr", "Zr", "Zr", "Zr", "Zr", "Zr", "Zr", "Zr", "Zr", "Zr", "Zr"], "cartesian_positions_angstrom": [[-7.282, -3.74, -15.318], [-6.236, -6.705, -14.762], [-2.122, -0.755, -14.507], [-8.604, -9.414, -14.484], [-4.466, -2.985, -14.311], [-2.895, -5.906, -14.248], [-2.144, -3.267, -13.128], [-4.581, -8.031, -12.482], [-7.798, -7.943, -12.235], [-6.518, -4.887, -12.016], [-6.511, -1.5, -11.923], [-3.237, -1.461, -11.452], [-3.235, -4.884, -11.28], [-4.94, -3.186, -10.307], [-4.879, -6.593, -10.281], [-4.761, -9.453, -10.268], [-8.079, -9.473, -10.217], [-1.475, -3.18, -10.239], [-7.938, -6.489, -10.19], [-3.208, -3.203, -9.151], [-3.21, -0.015, -9.119], [-3.219, -6.399, -9.108], [-0.018, -0.008, -9.048], [-6.387, -6.41, -9.033], [-6.397, -3.195, -8.972], [-3.201, -1.607, -7.969], [-3.211, -4.804, -7.961], [-3.212, -7.999, -7.941], [-6.411, -8.029, -7.932], [-6.388, -4.817, -7.909], [-6.408, -1.587, -7.902], [-8.008, -4.806, -6.814], [-8.015, -8.013, -6.809], [-4.798, -1.598, -6.805], [-1.607, -1.608, -6.803], [-4.809, -8.013, -6.803], [-4.797, -4.8, -6.794], [-1.606, -3.208, -5.67], [-4.811, -9.615, -5.668], [-4.798, -3.199, -5.666], [-8.007, -9.612, -5.669], [-8.015, -6.409, -5.674], [-4.804, -6.41, -5.667], [-6.41, -6.406, -4.536], [-6.407, -3.204, -4.537], [-3.203, -6.412, -4.534], [-3.202, -3.204, -4.531], [-6.41, -9.61, -4.531], [-3.204, -9.617, -4.536], [-6.409, -4.807, -3.399], [-6.409, -1.602, -3.399], [-3.205, -4.807, -3.399], [-3.205, -1.602, -3.399], [-6.409, -8.012, -3.399], [-3.205, -8.012, -3.399], [-4.807, -8.012, -2.266], [-4.807, -4.807, -2.266], [-8.012, -8.012, -2.266], [-1.602, -4.807, -2.266], [-1.602, -1.602, -2.266], [-4.807, -1.602, -2.266], [-4.807, -6.409, -1.133], [-4.807, -3.205, -1.133], [-8.012, -6.409, -1.133], [-1.602, -3.205, -1.133], [-1.602, 0.0, -1.133], [-4.807, 0.0, -1.133], [0.0, 0.0, 0.0], [-3.205, -6.409, 0.0], [-3.205, 0.0, 0.0], [-6.409, -6.409, 0.0], [-6.409, -3.205, 0.0], [-3.205, -3.205, 0.0], [-3.205, -8.012, 1.133], [-3.205, -4.807, 1.133], [-6.409, -8.012, 1.133], [-6.409, -4.807, 1.133], [-6.409, -1.602, 1.133], [-3.205, -1.602, 1.133], [-4.807, -1.602, 2.266], [-8.012, -8.012, 2.266], [-1.602, -1.602, 2.266], [-4.807, -8.012, 2.266], [-4.807, -4.807, 2.266], [-1.602, -4.807, 2.266], [-8.012, -9.614, 3.399], [-8.012, -6.409, 3.399], [-4.807, -9.614, 3.399], [-4.807, -6.409, 3.399], [-4.807, -3.205, 3.399], [-1.602, -3.205, 3.399], [-3.206, -3.212, 4.531], [-3.205, 0.004, 4.537], [-6.408, -3.211, 4.531], [0.001, 0.003, 4.537], [-3.205, -6.407, 4.532], [-6.409, -6.406, 4.533], [-3.203, -1.61, 5.655], [-6.4, -7.998, 5.674], [-6.414, -1.611, 5.656], [-3.214, -7.998, 5.675], [-3.207, -4.816, 5.675], [-6.407, -4.815, 5.676], [-4.807, -1.654, 6.774], [-1.606, -1.614, 6.784], [-8.011, -7.987, 6.79], [-1.603, -4.772, 6.801], [-4.806, -4.827, 6.817], [-4.809, -7.996, 6.84], [-4.809, -0.004, 7.873], [-1.608, -0.006, 7.925], [-4.806, -3.25, 7.93], [-1.605, -3.176, 7.942], [-8.01, -6.389, 7.975], [-4.808, -6.418, 8.021], [-6.39, -0.085, 8.977], [-3.237, -0.093, 8.989], [-6.402, -3.201, 9.059], [-3.212, -3.2, 9.073], [-3.137, -6.33, 9.127], [-6.476, -6.319, 9.132], [-6.229, -1.614, 10.178], [-8.02, -8.187, 10.208], [-3.42, -1.613, 10.198], [-3.124, -4.736, 10.308], [-6.459, -4.713, 10.307], [-4.806, -9.498, 10.732], [-4.805, -6.67, 10.821], [-1.638, -2.728, 11.772], [-7.938, -5.853, 12.254], [-4.765, -4.078, 12.23], [-4.899, -0.946, 12.392], [-3.158, -8.116, 12.452], [-6.459, -8.207, 12.438], [-4.725, -9.696, 13.962], [-5.064, -6.511, 14.123], [-6.59, -3.09, 14.389], [-7.988, -8.277, 14.632], [-3.374, -2.407, 14.671], [-2.257, -5.256, 15.051], [-5.835, -1.001, 16.456], [-3.714, -7.519, 16.767], [-4.74, -4.286, 16.59], [-2.725, -0.11, 16.872], [-6.814, -6.548, 17.068], [-1.53, -3.257, 17.255], [-4.068, -2.05, 18.939], [-8.112, -8.659, 18.962], [-2.763, -5.625, 18.955], [-0.899, -1.027, 19.257], [-5.117, -7.709, 19.637], [-5.791, -4.514, 19.367]]}, "structure_relaxed_in_r2scan": {"lattice_angstrom": [[-6.409, 0.0, 0.0], [-3.205, -9.614, 0.0], [-1.095, 0.246, 36.186]], "species": ["Zr", "Zr", "Zr", "Zr", "Zr", "Zr", "P", "Zr", "Zr", "Zr", "Zr", "Zr", "Zr", "P", "P", "P", "P", "P", "P", "B", "B", "B", "B", "B", "B", "P", "P", "P", "P", "P", "P", "B", "B", "B", "B", "B", "B", "P", "P", "P", "P", "P", "P", "B", "B", "B", "B", "B", "B", "P", "P", "P", "P", "P", "P", "B", "B", "B", "B", "B", "B", "P", "P", "P", "P", "P", "P", "B", "B", "B", "B", "B", "B", "P", "P", "P", "P", "P", "P", "B", "B", "B", "B", "B", "B", "P", "P", "P", "P", "P", "P", "B", "B", "B", "B", "B", "B", "P", "P", "P", "P", "P", "P", "B", "B", "B", "B", "B", "B", "P", "P", "P", "P", "P", "P", "B", "B", "B", "B", "B", "B", "P", "Zr", "P", "P", "P", "Zr", "Zr", "Zr", "Zr", "Zr", "Zr", "P", "P", "Zr", "Zr", "Zr", "Zr", "Zr", "Zr", "Zr", "Zr", "Zr", "Zr", "Zr", "Zr", "Zr", "Zr", "Zr", "Zr", "Zr", "Zr"], "cartesian_positions_angstrom": [[-7.463, -3.711, -15.345], [-6.22, -6.601, -14.696], [-2.337, -0.709, -14.451], [-8.891, -9.204, -14.523], [-4.671, -3.021, -14.245], [-2.962, -5.894, -14.23], [-2.32, -3.25, -13.143], [-4.666, -8.022, -12.446], [-7.786, -7.994, -12.311], [-6.592, -4.862, -12.073], [-6.585, -1.511, -12.014], [-3.285, -1.454, -11.431], [-3.285, -4.912, -11.317], [-4.956, -3.186, -10.317], [-4.9, -6.579, -10.254], [-4.782, -9.46, -10.269], [-8.115, -9.471, -10.232], [-1.491, -3.188, -10.272], [-7.95, -6.507, -10.238], [-3.224, -3.201, -9.156], [-3.232, -0.006, -9.12], [-3.227, -6.408, -9.114], [-0.038, 0.003, -9.049], [-6.419, -6.411, -9.038], [-6.414, -3.194, -9.008], [-3.21, -1.603, -7.974], [-3.214, -4.805, -7.969], [-3.219, -7.999, -7.943], [-6.427, -8.025, -7.941], [-6.403, -4.811, -7.919], [-6.415, -1.588, -7.914], [-8.021, -4.802, -6.812], [-8.025, -8.014, -6.806], [-4.805, -1.599, -6.806], [-1.616, -1.607, -6.806], [-4.821, -8.013, -6.808], [-4.804, -4.802, -6.802], [-1.61, -3.205, -5.669], [-4.813, -9.616, -5.672], [-4.802, -3.201, -5.669], [-8.013, -9.613, -5.67], [-8.019, -6.407, -5.675], [-4.808, -6.408, -5.673], [-6.414, -6.406, -4.537], [-6.411, -3.204, -4.536], [-3.209, -6.412, -4.534], [-3.208, -3.204, -4.53], [-6.413, -9.61, -4.533], [-3.208, -9.618, -4.535], [-6.409, -4.807, -3.399], [-6.409, -1.602, -3.399], [-3.205, -4.807, -3.399], [-3.205, -1.602, -3.399], [-6.409, -8.012, -3.399], [-3.205, -8.012, -3.399], [-4.807, -8.012, -2.266], [-4.807, -4.807, -2.266], [-8.012, -8.012, -2.266], [-1.602, -4.807, -2.266], [-1.602, -1.602, -2.266], [-4.807, -1.602, -2.266], [-4.807, -6.409, -1.133], [-4.807, -3.205, -1.133], [-8.012, -6.409, -1.133], [-1.602, -3.205, -1.133], [-1.602, 0.0, -1.133], [-4.807, 0.0, -1.133], [0.0, 0.0, 0.0], [-3.205, -6.409, 0.0], [-3.205, 0.0, 0.0], [-6.409, -6.409, 0.0], [-6.409, -3.205, 0.0], [-3.205, -3.205, 0.0], [-3.205, -8.012, 1.133], [-3.205, -4.807, 1.133], [-6.409, -8.012, 1.133], [-6.409, -4.807, 1.133], [-6.409, -1.602, 1.133], [-3.205, -1.602, 1.133], [-4.807, -1.602, 2.266], [-8.012, -8.012, 2.266], [-1.602, -1.602, 2.266], [-4.807, -8.012, 2.266], [-4.807, -4.807, 2.266], [-1.602, -4.807, 2.266], [-8.012, -9.614, 3.399], [-8.012, -6.409, 3.399], [-4.807, -9.614, 3.399], [-4.807, -6.409, 3.399], [-4.807, -3.205, 3.399], [-1.602, -3.205, 3.399], [-3.207, -3.215, 4.533], [-3.205, 0.006, 4.538], [-6.405, -3.215, 4.534], [0.002, 0.004, 4.54], [-3.204, -6.407, 4.537], [-6.409, -6.405, 4.536], [-3.204, -1.609, 5.651], [-6.409, -7.995, 5.679], [-6.414, -1.611, 5.656], [-3.216, -7.999, 5.681], [-3.211, -4.816, 5.683], [-6.409, -4.815, 5.686], [-4.804, -1.65, 6.774], [-1.607, -1.607, 6.778], [-8.016, -7.988, 6.806], [-1.606, -4.788, 6.813], [-4.808, -4.841, 6.836], [-4.814, -7.997, 6.837], [-4.821, -0.018, 7.866], [-1.622, -0.014, 7.909], [-4.803, -3.234, 7.933], [-1.61, -3.167, 7.942], [-8.021, -6.38, 7.988], [-4.814, -6.432, 8.037], [-6.408, -0.063, 8.987], [-3.244, -0.058, 9.009], [-6.396, -3.171, 9.052], [-3.216, -3.177, 9.085], [-3.145, -6.363, 9.159], [-6.484, -6.348, 9.155], [-6.249, -1.61, 10.217], [-8.039, -8.249, 10.202], [-3.42, -1.606, 10.255], [-3.08, -4.717, 10.282], [-6.495, -4.693, 10.24], [-4.791, -9.442, 10.744], [-4.815, -6.603, 10.914], [-1.681, -2.545, 11.961], [-7.841, -5.737, 12.21], [-4.783, -4.034, 12.147], [-4.988, -0.97, 12.46], [-3.14, -7.984, 12.565], [-6.533, -8.217, 12.463], [-4.763, -9.682, 13.972], [-5.361, -6.406, 14.2], [-6.663, -3.131, 14.418], [-8.011, -8.334, 14.709], [-3.442, -2.398, 14.732], [-2.449, -5.224, 14.951], [-5.881, -1.081, 16.537], [-3.802, -7.418, 16.783], [-4.878, -4.282, 16.672], [-2.734, -0.092, 16.936], [-6.985, -6.584, 17.088], [-1.682, -3.271, 17.314], [-4.212, -2.003, 19.035], [-8.374, -8.71, 18.906], [-2.881, -5.771, 19.078], [-1.044, -1.184, 19.378], [-5.371, -7.869, 19.588], [-5.893, -4.598, 19.429]]}}, {"contact_face": "(10-10)", "contact_strains_percent": [-1.2, -6.8], "area_angstrom2": 61.6, "formula": "B53P59Zr40", "electron_barrier_eV": 0.86, "hole_barrier_eV": 1.09, "interface_energy_J_per_m2": -0.73, "rough_electron_barriers_at_the_semiconductors_upper_and_lower_faces_from_the_field_in_its_middle_eV": [1.28, 0.44], "k_mesh": [4, 4, 1], "largest_force_eV_per_angstrom": 0.072, "relaxation_settled": true, "thickest_mixed_layer_angstrom": 2.5, "contact_atoms": 40, "contact_atoms_over_3.6_angstrom_from_the_semiconductors": 22, "structure_from_the_learned_potential": {"lattice_angstrom": [[6.409, 0.0, 0.0], [0.0, 9.614, 0.0], [-1.786, -4.3, 36.412]], "species": ["Zr", "Zr", "Zr", "Zr", "Zr", "Zr", "Zr", "Zr", "Zr", "Zr", "Zr", "Zr", "P", "P", "P", "P", "P", "P", "B", "B", "B", "B", "B", "B", "P", "P", "P", "P", "P", "P", "B", "B", "B", "B", "B", "B", "P", "P", "P", "P", "P", "P", "B", "B", "B", "B", "B", "B", "P", "P", "P", "P", "P", "P", "B", "B", "B", "B", "B", "B", "P", "P", "P", "P", "P", "P", "B", "B", "B", "B", "B", "B", "P", "P", "P", "P", "P", "P", "B", "B", "B", "B", "B", "B", "P", "P", "P", "P", "P", "P", "B", "B", "B", "B", "B", "B", "P", "P", "P", "P", "P", "P", "B", "B", "B", "B", "B", "B", "P", "P", "P", "P", "P", "P", "B", "B", "B", "B", "B", "Zr", "Zr", "Zr", "P", "P", "P", "P", "Zr", "P", "Zr", "Zr", "Zr", "Zr", "Zr", "Zr", "Zr", "Zr", "Zr", "Zr", "Zr", "Zr", "Zr", "Zr", "Zr", "Zr", "Zr", "Zr", "Zr", "Zr", "Zr", "Zr", "Zr", "Zr"], "cartesian_positions_angstrom": [[5.936, 2.506, -14.429], [5.961, 7.104, -14.417], [2.717, 2.52, -14.465], [2.74, 7.095, -14.467], [1.571, 9.611, -13.204], [4.772, 9.611, -13.205], [4.668, 4.811, -12.633], [1.464, 4.812, -12.635], [0.015, 7.627, -11.353], [3.221, 7.618, -11.368], [0.018, 1.997, -11.368], [3.223, 2.005, -11.381], [1.612, 9.618, -10.402], [4.81, 9.618, -10.402], [4.811, 5.989, -10.151], [1.608, 5.99, -10.152], [4.812, 3.622, -10.152], [1.609, 3.622, -10.153], [0.007, 9.616, -9.199], [3.212, 9.616, -9.194], [0.006, 6.339, -9.026], [3.211, 6.34, -9.025], [0.008, 3.274, -9.027], [3.212, 3.273, -9.027], [6.41, 8.013, -7.991], [3.205, 8.013, -7.989], [6.409, 1.6, -7.99], [3.205, 1.6, -7.989], [0.003, 4.806, -7.816], [3.208, 4.806, -7.816], [1.603, 8.017, -6.843], [4.808, 8.016, -6.844], [4.808, 1.598, -6.842], [1.602, 1.599, -6.843], [1.605, 4.807, -6.727], [4.81, 4.808, -6.727], [1.604, 3.182, -5.654], [1.604, 6.432, -5.655], [1.603, 0.0, -5.694], [4.808, 3.182, -5.655], [4.808, 6.433, -5.654], [4.807, -0.001, -5.694], [3.205, 0.0, -4.549], [3.206, 3.192, -4.526], [3.206, 6.423, -4.526], [6.41, 0.0, -4.55], [6.41, 3.192, -4.526], [6.41, 6.423, -4.526], [3.205, 1.602, -3.399], [3.205, 4.807, -3.399], [3.205, 8.012, -3.399], [6.409, 1.602, -3.399], [6.409, 4.807, -3.399], [6.409, 8.012, -3.399], [4.807, 8.012, -2.266], [4.807, 1.602, -2.266], [4.807, 4.807, -2.266], [1.602, 8.012, -2.266], [1.602, 1.602, -2.266], [1.602, 4.807, -2.266], [4.807, 9.614, -1.133], [4.807, 3.205, -1.133], [4.807, 6.409, -1.133], [1.602, 9.614, -1.133], [1.602, 3.205, -1.133], [1.602, 6.409, -1.133], [0.0, 6.409, 0.0], [0.0, 0.0, 0.0], [0.0, 3.205, 0.0], [3.205, 6.409, 0.0], [3.205, 0.0, 0.0], [3.205, 3.205, 0.0], [0.0, 8.012, 1.133], [0.0, 1.602, 1.133], [0.0, 4.807, 1.133], [3.205, 8.012, 1.133], [3.205, 1.602, 1.133], [3.205, 4.807, 1.133], [1.602, 4.807, 2.266], [1.602, 8.012, 2.266], [1.602, 1.602, 2.266], [4.807, 4.807, 2.266], [4.807, 8.012, 2.266], [4.807, 1.602, 2.266], [1.602, 6.409, 3.399], [1.602, 0.0, 3.399], [1.602, 3.205, 3.399], [4.807, 6.409, 3.399], [4.807, 0.0, 3.399], [4.807, 3.205, 3.399], [3.194, 3.218, 4.519], [3.195, 6.408, 4.561], [3.197, -0.016, 4.522], [0.009, 3.209, 4.523], [0.013, 6.413, 4.547], [0.007, -0.004, 4.532], [3.212, 4.793, 5.71], [3.194, 8.016, 5.716], [3.156, 1.601, 5.595], [0.015, 4.8, 5.678], [0.03, 8.016, 5.699], [-0.007, 1.606, 5.636], [4.735, 1.63, 6.651], [1.592, 4.774, 6.848], [4.848, 4.793, 6.838], [4.834, 8.013, 6.795], [1.607, 1.574, 6.772], [1.605, 8.065, 6.932], [4.774, 3.123, 7.92], [1.572, 3.115, 7.954], [4.885, 6.407, 7.975], [1.645, 6.38, 8.009], [4.742, 0.066, 7.781], [1.585, 9.704, 8.142], [-0.189, 0.699, 8.722], [-0.056, 2.505, 8.955], [3.176, 3.01, 8.992], [3.331, 6.445, 9.071], [6.432, 6.436, 9.144], [3.616, 0.706, 10.034], [1.759, 5.353, 10.529], [0.522, 0.661, 10.908], [3.361, 7.573, 10.57], [6.506, 7.626, 10.652], [6.428, 3.272, 10.783], [3.403, 3.355, 10.84], [5.025, 5.477, 11.149], [2.643, 0.52, 12.516], [4.865, 8.41, 12.569], [1.735, 7.624, 12.681], [4.852, 2.334, 12.728], [1.683, 2.988, 12.785], [3.583, 5.334, 14.231], [0.446, 0.482, 14.291], [0.363, 5.342, 14.384], [3.645, 0.491, 14.879], [2.172, 2.992, 15.98], [2.145, 7.623, 15.966], [5.395, 2.916, 15.902], [5.371, 7.706, 15.87], [0.512, 5.314, 17.431], [0.61, 0.499, 17.282], [3.766, 5.314, 17.292], [3.823, 0.513, 17.652], [0.627, 2.852, 18.905], [0.622, 7.766, 18.91], [3.834, 2.971, 18.97], [3.833, 7.657, 18.954], [5.386, 5.314, 20.3], [5.546, 0.501, 20.436], [2.153, 5.318, 20.282], [2.351, 0.501, 20.443]]}, "structure_relaxed_in_r2scan": {"lattice_angstrom": [[6.409, 0.0, 0.0], [0.0, 9.614, 0.0], [-2.352, -4.311, 36.48]], "species": ["Zr", "Zr", "Zr", "Zr", "Zr", "Zr", "Zr", "Zr", "Zr", "Zr", "Zr", "Zr", "P", "P", "P", "P", "P", "P", "B", "B", "B", "B", "B", "B", "P", "P", "P", "P", "P", "P", "B", "B", "B", "B", "B", "B", "P", "P", "P", "P", "P", "P", "B", "B", "B", "B", "B", "B", "P", "P", "P", "P", "P", "P", "B", "B", "B", "B", "B", "B", "P", "P", "P", "P", "P", "P", "B", "B", "B", "B", "B", "B", "P", "P", "P", "P", "P", "P", "B", "B", "B", "B", "B", "B", "P", "P", "P", "P", "P", "P", "B", "B", "B", "B", "B", "B", "P", "P", "P", "P", "P", "P", "B", "B", "B", "B", "B", "B", "P", "P", "P", "P", "P", "P", "B", "B", "B", "B", "B", "Zr", "Zr", "Zr", "P", "P", "P", "P", "Zr", "P", "Zr", "Zr", "Zr", "Zr", "Zr", "Zr", "Zr", "Zr", "Zr", "Zr", "Zr", "Zr", "Zr", "Zr", "Zr", "Zr", "Zr", "Zr", "Zr", "Zr", "Zr", "Zr", "Zr", "Zr"], "cartesian_positions_angstrom": [[6.168, 2.442, -14.507], [6.168, 7.172, -14.47], [2.956, 2.472, -14.536], [2.955, 7.143, -14.576], [1.562, 9.607, -13.213], [4.723, 9.615, -13.211], [4.772, 4.804, -12.646], [1.558, 4.808, -12.662], [0.036, 7.646, -11.339], [3.245, 7.626, -11.365], [0.039, 1.967, -11.351], [3.244, 1.982, -11.35], [1.622, 9.613, -10.404], [4.817, 9.611, -10.404], [4.826, 5.997, -10.18], [1.621, 5.993, -10.182], [4.829, 3.614, -10.18], [1.618, 3.62, -10.183], [0.015, 9.613, -9.18], [3.219, 9.612, -9.177], [0.016, 6.337, -9.036], [3.22, 6.339, -9.039], [0.017, 3.274, -9.036], [3.221, 3.275, -9.04], [6.414, 8.007, -7.991], [3.208, 8.007, -7.99], [6.413, 1.605, -7.991], [3.208, 1.606, -7.992], [0.013, 4.806, -7.845], [3.216, 4.806, -7.848], [1.607, 8.014, -6.838], [4.811, 8.013, -6.839], [4.811, 1.602, -6.841], [1.607, 1.602, -6.84], [1.615, 4.805, -6.742], [4.818, 4.806, -6.744], [1.606, 3.185, -5.659], [1.606, 6.427, -5.66], [1.605, 0.002, -5.696], [4.812, 3.186, -5.659], [4.812, 6.426, -5.661], [4.808, 0.001, -5.696], [3.207, -0.0, -4.548], [3.209, 3.195, -4.529], [3.209, 6.419, -4.53], [6.412, 0.0, -4.549], [6.414, 3.195, -4.528], [6.413, 6.419, -4.528], [3.205, 1.602, -3.399], [3.205, 4.807, -3.399], [3.205, 8.012, -3.399], [6.409, 1.602, -3.399], [6.409, 4.807, -3.399], [6.409, 8.012, -3.399], [4.807, 8.012, -2.266], [4.807, 1.602, -2.266], [4.807, 4.807, -2.266], [1.602, 8.012, -2.266], [1.602, 1.602, -2.266], [1.602, 4.807, -2.266], [4.807, 9.614, -1.133], [4.807, 3.205, -1.133], [4.807, 6.409, -1.133], [1.602, 9.614, -1.133], [1.602, 3.205, -1.133], [1.602, 6.409, -1.133], [0.0, 6.409, 0.0], [0.0, 0.0, 0.0], [0.0, 3.205, 0.0], [3.205, 6.409, 0.0], [3.205, 0.0, 0.0], [3.205, 3.205, 0.0], [0.0, 8.012, 1.133], [0.0, 1.602, 1.133], [0.0, 4.807, 1.133], [3.205, 8.012, 1.133], [3.205, 1.602, 1.133], [3.205, 4.807, 1.133], [1.602, 4.807, 2.266], [1.602, 8.012, 2.266], [1.602, 1.602, 2.266], [4.807, 4.807, 2.266], [4.807, 8.012, 2.266], [4.807, 1.602, 2.266], [1.602, 6.409, 3.399], [1.602, 0.0, 3.399], [1.602, 3.205, 3.399], [4.807, 6.409, 3.399], [4.807, 0.0, 3.399], [4.807, 3.205, 3.399], [3.19, 3.219, 4.519], [3.194, 6.405, 4.563], [3.197, -0.016, 4.521], [0.012, 3.209, 4.525], [0.016, 6.407, 4.55], [0.01, -0.002, 4.531], [3.209, 4.792, 5.714], [3.197, 8.015, 5.711], [3.161, 1.604, 5.593], [0.01, 4.796, 5.69], [0.028, 8.015, 5.693], [0.003, 1.608, 5.637], [4.745, 1.631, 6.642], [1.593, 4.769, 6.862], [4.839, 4.781, 6.855], [4.837, 7.996, 6.784], [1.616, 1.572, 6.777], [1.604, 8.075, 6.927], [4.78, 3.104, 7.934], [1.578, 3.108, 7.975], [4.87, 6.407, 7.973], [1.625, 6.395, 8.0], [4.751, 0.056, 7.743], [1.592, 9.709, 8.132], [-0.209, 0.636, 8.76], [-0.049, 2.499, 8.97], [3.181, 2.949, 9.026], [3.32, 6.468, 9.07], [6.421, 6.417, 9.154], [3.724, 0.715, 10.014], [1.784, 5.34, 10.498], [0.525, 0.656, 10.897], [3.356, 7.479, 10.667], [6.501, 7.675, 10.623], [6.452, 3.233, 10.8], [3.422, 3.406, 10.9], [5.13, 5.442, 11.146], [2.644, 0.513, 12.487], [4.857, 8.419, 12.574], [1.676, 7.605, 12.666], [4.842, 2.25, 12.739], [1.641, 2.968, 12.807], [3.583, 5.306, 14.164], [0.377, 0.463, 14.223], [0.388, 5.316, 14.334], [3.598, 0.454, 14.915], [2.137, 2.948, 15.982], [2.112, 7.605, 15.952], [5.36, 2.91, 15.862], [5.34, 7.665, 15.811], [0.513, 5.302, 17.325], [0.535, 0.464, 17.131], [3.771, 5.293, 17.165], [3.745, 0.523, 17.694], [0.523, 2.782, 18.918], [0.518, 7.791, 18.958], [3.738, 2.961, 19.001], [3.746, 7.631, 18.934], [5.366, 5.306, 20.251], [5.312, 0.494, 20.452], [2.098, 5.32, 20.237], [2.151, 0.498, 20.483]]}}], "notes_on_the_results": {"notes": ["in cells 1 and 2 the two interfaces together are rich in the semiconductor's anions, as the search could choose among a face's endings and add atoms; a real contact with fewer to draw on could have another barrier", "in all of its cells the two crystals have mixed, so the interface isn't abrupt: the barrier there is that of the mixed layer found, and not of the contact's own crystal and face, and the interface energy includes the heat of that reaction, as far as this thin cell and short search let it go", "the search could add or remove atoms at the chemical potentials given, as if from a reservoir, and the interface energy includes what that gained; had the two crystals been their only source, with pure elements left over, the same cells would give −0.31 J/m², or less if those elements reacted in turn"]}, "run_times": ["structure search with the learned potential PET-MAD, 2 runs (152 atoms): 641 to 782 s each on 16 vCPUs (AMD EPYC).", "r²SCAN relaxation in our DFT code, 2 runs (152 atoms): 148 to 224 s each on 16 vCPUs (AMD EPYC).", "r²SCAN single point in our DFT code (152 atoms): 798 s on 16 vCPUs (AMD EPYC).", "r²SCAN single point in our DFT code (152 atoms): 173 s on 16 vCPUs (Intel Xeon)."]}